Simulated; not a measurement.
{"formula": "Er", "space_group": "P6_3/mmc", "property": "Bader charges", "method": {"name": "r²SCAN, with Bader's analysis of the density", "program": "our DFT code", "known_error": "In our tests on ten compounds of lanthanides with 4f in the core, our DFT code's charge on the lanthanide was 0.03 to 0.08 e higher than VASP's, and no other element's differed by more."}, "notes": ["A Bader charge is not an oxidation state: in a salt it's usually smaller, and in an alloy it also counts how the atoms share the space.", "Our own script averages the atoms' charges, and gives any maximum of the density on a bond between two like atoms of a non-metal or metalloid to those atoms.", "Electrons between the atoms, as in an electride, count as an atom's unless the density has a maximum there.", "The remaining notes are on the crystal's structure and ground state.", "Er is calculated as trivalent, with its 4f electrons held in the core, so their moment and levels are left out. Its PAW file is pslibrary's, regenerated with an added f projector that was set by agreement with VASP.", "r²SCAN can give a metal moments that are too large, or that the real one lacks, and can choose the wrong order."], "structure": {"cell": {"a": 3.553, "c": 5.693}, "sites": [["Er", "2c", "1/3", "2/3", 0.25]], "relaxed_in": "r²SCAN", "starting_structure": "a measured one from the Crystallography Open Database"}, "values": {"mean_charges_e": {"Er": 0.02}, "mean_basin_volumes_Å3": {"Er": 31.0}, "electrons_outside_the_atoms_per_formula_unit": 0.02}, "ground_state": {"method": "r²SCAN", "program": "our DFT code", "energy_above_hull_meV_per_atom": 0, "magnetic_order_without_4f_moments": "ferromagnetic"}, "notes_on_the_results": {"notes": ["The density has maxima away from the nuclei, whose 0.02 electrons per formula unit belong to no atom."]}, "run_times": {"this_property": ["Our DFT code, r²SCAN single point with Bader charges (2 atoms, 4,332 k-points, spin-polarised): 33 s on 4 vCPUs (AMD EPYC)."]}}